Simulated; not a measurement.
{"formula": "AgGaS2", "space_group": "Pna2_1", "property": "band gap under pressure", "method": {"name": "r²SCAN, from cells of slightly less and more volume with the shape and atoms relaxed, at 0 K", "program": "dft", "known_error": "In our tests of r²SCAN on nine mostly stiff crystals without moments, the gap's dE/d ln V was on average 1.0 eV from the measured one and its dE/dP 7 meV per GPa, though a soft crystal's error per GPa can be many times that."}, "notes": ["The remaining notes are on the crystal's structure and ground state.", "r²SCAN puts Cu's and Ag's filled d levels too high, so such a compound's gap is typically 0.6 to 1.1 eV too narrow, and can close."], "structure": {"cell": {"a": 6.631, "b": 8.043, "c": 6.478}, "sites": [["Ag", "4a", 0.0856, 0.1263, 0], ["Ga", "4a", 0.0689, 0.6261, 0.008], ["S", "4a", 0.0589, 0.6083, 0.6545], ["S", "4a", 0.1001, 0.1404, 0.6097]], "relaxed_in": "r²SCAN", "starting_structure": "a guess, made by putting other elements into another crystal's structure, and relaxing or resizing it with learned potentials"}, "values": {"gap_slope_with_pressure_meV_per_GPa": 45.7, "gap_slope_with_log_volume_eV": -3.08, "least_direct_gap_slope_with_log_volume_eV": -3.08, "hydrostatic_bulk_modulus_GPa": 67.2}, "measured": ["Measured on AgGaS2 (chalcopyrite, I-42d): bulk modulus 67 GPa."], "ground_state": {"method": "r²SCAN", "program": "dft", "energy_above_hull_meV_per_atom": 0, "band_gap_eV": 1.71, "magnetic_order": "none"}, "notes_on_the_results": {"notes": ["With 2% less and more volume (steps of 0.02 in ln V), and the shape and atoms relaxed, the pressure changes by +1.41 and −1.28 GPa, which is a bulk modulus of 67.2 GPa. Each 1% of volume changes a by 0.40%, b by 0.34% and c by 0.26%.", "The r²SCAN gap changes by +63 meV when squeezed and by −60 meV when stretched, so dE/d ln V is −3.08 eV and dE/dP is 45.7 meV per GPa.", "The gap stays direct, so the least direct gap has nearly the same slope."]}, "run_times": {"this_property": ["r²SCAN relaxation in a fixed cell, 6 runs (16 atoms, 120 k-points): from 21 s (2 steps) to 43 s (5 steps) on 16 vCPUs (AMD EPYC), summing to 2.8 min.", "r²SCAN single point with band energies, 3 runs (16 atoms, 36 k-points, bands at 47 k-points): 14 to 15 s each on 16 vCPUs (AMD EPYC), summing to 43 s.", "Together these used 57 vCPU-minutes."]}}